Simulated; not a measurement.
{"formula": "Sr2NbMoO6", "space_group": "C2/m", "property": "magnetic ground state among collinear orders", "method": {"name": "r²SCAN+U (U = 2.7 eV on Mo)", "program": "dft", "known_error": "On oxides and halides with a U in our tests, it told rightly whether a magnet has a net moment or is an antiferromagnet in 158 of 184, missed measured ordered moments by 0.3 μB on average, and gave an order to 10 of 11 that really have none. Its competing phases and elements may have used one too. Put on one zero, their energies agreed within 0.13 meV per atom in nine of ten, but about one magnetic run in fifty ended in another state."}, "notes": ["The moments are spins alone, and a site's is that within a sphere whose radius is about 0.4 of its atom's shortest bond. That holds only a third to three quarters of a 4d or 5d ion's spin.", "The gap in r²SCAN+U may be too narrow, but a U on Mo or W can also open a gap in a crystal that is really a metal."], "caution": "Some of these results are doubtful; see the notes after them.", "values": {"magnetic_order": "antiferromagnetic", "kind_of_order_is_decided_in_this_method": true, "net_moment_μB_per_formula_unit": 0.0, "site_moments_μB": {"Mo": [1.63, -1.63]}, "list_of_orders": [{"order": "the ground state's order (spins opposed in 2/3 of the Mo–Mo pairs at 5.69 Å, half at 5.71 Å and all at 5.75 Å)", "energy_meV_per_magnetic_atom": -52}, {"order": "spins opposed in 2/3 of the Mo–Mo pairs at 5.69 Å, all at 5.71 Å and none at 5.75 Å", "energy_meV_per_magnetic_atom": -45}, {"order": "spins opposed in 2/3 of the Mo–Mo pairs at 5.69 Å, half at 5.71 Å and none at 5.75 Å", "energy_meV_per_magnetic_atom": -42}, {"order": "spins opposed in none of the Mo–Mo pairs at 5.69 Å, all at 5.71 Å and all at 5.75 Å", "energy_meV_per_magnetic_atom": -41}, {"order": "parallel spins", "energy_meV_per_magnetic_atom": 0}]}, "structure": {"cell": {"a": 9.859, "b": 5.691, "c": 5.743, "beta": 125.45}, "sites": [["Sr", "4i", 0.25, 0, 0.7558], ["Nb", "2a", 0, 0, 0], ["Mo", "2d", 0, 0.5, 0.5], ["O", "4i", 0.2423, 0, 0.3087], ["O", "8j", 0.0356, 0.2443, 0.7937]], "relaxed_in": "r²SCAN+U (U = 2.7 eV on Mo)", "starting_structure": "a calculated one, made by putting other elements into a structure from the Materials Project or the Crystallography Open Database and relaxing it with the learned potential PET-OMat"}, "ground_state": {"method": "r²SCAN+U", "program": "dft", "energy_above_hull_meV_per_atom": 0}, "notes_on_the_results": {"notes": ["By their coarse meshes of k-points, the list's energies can be several meV off.", "The lowest calculated mixture of competing phases rests on the fitted energy of Mo, with which that metal's compounds are usually off by 0.1 eV for each of its atoms, and seldom by over 0.3. Alloys and other metal-rich compounds of Mo are left out in r²SCAN+U, and one of them might lower the mixture.", "Spins are opposed in 3/5 of the Mo–Mo pairs at 5.70 Å and in all at 5.74 Å. The spins form alternating (1 1 −1) layers, 4.0 Å apart.", "This is the lowest state found from seven collinear starts. The list's distances and energies, per Mo, are from rougher runs with fewer k-points, on the structure relaxed from parallel spins. With the two compared states relaxed and with the full k-points, this state lies 54 meV per Mo below parallel spins. The list leaves out further states, from −40 up.", "By our own fit to the orders' energies, the Mo–Mo pairs at 5.69 Å favour opposed spins, yet this order has 1/3 of them parallel. So a non-collinear order, which this search leaves out, may be lower.", "In its magnetic order, a distortion shifts atoms by up to 0.04 Å, which is averaged out in the structure that is given."]}}